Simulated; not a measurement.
{"formula": "Pd8Al21", "space_group": "I4_1/a", "property": "vacancy", "of": {"defect": "Al vacancy", "site": ["Al", "16f", 0.0711, 0.1565, 0.3524], "charge": 0}, "method": {"name": "r²SCAN supercell, relaxed in a fixed cell", "program": "dft", "known_error": "In 25 pure metals the vacancy's energy was 0.3 eV from the measured one on average and up to 1.1 eV off; no alloy or metallic compound was checked, and of magnetic compounds only two oxides, whose O vacancies were 0.3 and 0.9 eV too high."}, "notes": ["It is in a supercell of 58 atoms that repeats every 10.6 Å.", "In the compound the chemical potential of Al is at most its element's, and wherever it is lower, the vacancy costs less by as much.", "An element's sites are numbered in the order in which the structure lists them."], "values": {"formation_energy_with_its_atom_put_in_its_element_eV": 0.36, "the_same_with_no_atom_moved_eV": 0.63, "element_as": "fcc Al (space group Fm-3m)", "change_of_net_moment_muB": 0.0}, "structure": {"origin_choice": 2, "cell": {"a": 12.979, "c": 10.684}, "sites": [["Pd", "16f", 0.0933, 0.1195, 0.9694], ["Pd", "16f", 0.0999, 0.4635, 0.6688], ["Al", "4a", 0, 0.25, 0.125], ["Al", "16f", 0.0088, 0.4679, 0.145], ["Al", "16f", 0.054, 0.1608, 0.7249], ["Al", "16f", 0.0711, 0.1565, 0.3524], ["Al", "16f", 0.0865, 0.498, 0.4267], ["Al", "16f", 0.2105, 0.032, 0.1493]], "relaxed_in": "r²SCAN", "starting_structure": "a calculated one from the Materials Project"}, "ground_state": {"method": "r²SCAN", "program": "dft", "energy_above_hull_meV_per_atom": 0, "magnetic_order": "none"}, "notes_on_the_results": {"notes": ["Of the sites that DFT relaxed, the cheapest is Al4. The energy with no atom moved is rough, since it adds the gain by relaxing as found on the relaxation's coarser k-points.", "Relaxing moves the nearest atoms: 3 Pd by 0.11 Å outwards on average; 6 Al by 0.04 to 0.17 Å inwards.", "The final run's finer k-points raised the vacancy's energy by 0.09 eV, which is included. A learned potential (PET-OMat) gave DFT its first guesses, and found no other low minimum by pushing the atoms around this vacancy. Also relaxed: Al3 from its first guess, 0.28 eV higher (its largest move is Al's 0.43 Å); Al5, 0.44 eV higher (its largest move is Al's 0.26 Å); Al3 from a pushed guess, 0.69 eV higher (its largest move is Pd's 2.39 Å and its shortest new contact is Al–Pd at 2.57 Å); Al1, 0.71 eV higher; Al6, 0.83 eV higher; Al2, 0.87 eV higher. That comparison is only on the relaxation's coarser k-points."]}, "run_times": {"this_property": ["The learned potential PET-OMat, relaxations of a supercell with a vacancy (57 atoms, 6 defect positions): 40 s on 16 vCPUs (AMD EPYC).", "r²SCAN relaxation in a fixed cell, 9 runs (3×3×3 k-mesh): from 32 s (58 atoms, 4 steps) to 93 s (57 atoms, 5 steps) on 16 vCPUs, summing to 9.6 min.", "r²SCAN single point, 23 runs (57 atoms): from 23 s (3×3×3 k-mesh) to 4.2 min (3×3×3 k-mesh, spin-polarised) on 16 vCPUs, summing to 38 min.", "r²SCAN single point (58 atoms, 192 k-points): 29 s on 16 vCPUs (AMD EPYC).", "r²SCAN single point (58 atoms, 3×3×3 k-mesh): 18 s on 4 vCPUs (AMD EPYC 9R45).", "Together these used 13 vCPU-hours.", "Its runs, timed or not, include those on the perfect crystal, but not any shared ones behind its element's energy."]}}